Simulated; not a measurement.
{"property": "capture of carriers at a defect's level", "host": "wurtzite GaN", "formula": "GaN", "space_group": "P6_3mc", "defect": "Au on a site of Ga", "symbol": "Au_Ga", "level": "(+1/0)", "series": ["Capture at the levels of Au_Ga in wurtzite GaN", "Capture at the (+1/0) level of Au_Ga in wurtzite GaN, alone and with a neighbouring defect", "Capture at the (+1/0) level of defects on a site of Ga in wurtzite GaN", "Capture at the (+1/0) level of Au on a cation's site, in several hosts"], "method": "Every value is calculated by DFT, and not measured, in our plane-wave PAW DFT code. Each is under its method's name: the screened hybrid HSE06; DD-r²SCAN, which is r²SCAN with a share of 1/ε∞ = 0.184 of unscreened exact exchange; the middle-range hybrid HISS; or plain r²SCAN, whose gap is too narrow. The cell has 156 sites, on r²SCAN's lattice, with one mean-value k-point and smooth cutoffs centred on 480 eV (HSE06 and HISS) and 510 eV (DD-r²SCAN and r²SCAN). Each charge's start came from a search of many sites, shapes and spins in r²SCAN and HSE06. HSE06 relaxed those starts. To find two states that a downhill path joins, one charge's structure is then given the other charge and relaxed. Each method relaxed both states at those spins, and followed each along the line through the minima, with closed shells kept unpolarised. Lower electronic states were searched for at both minima's structures, and not at the other points. The points take a looser SCF tolerance than the default, which moved a test's energy by under 0.2 meV. Where the carrier leaves its orbital on the defect, the difference of the two curves is extended as a straight line. Levels have Kumagai and Oba's correction (Phys. Rev. B 89, 195205), and count from that method's own band edges. The ions beyond the cell are added, as a second vibration that a point charge displaces, to the relaxation energies, Huang–Rhys factors, light, barriers and cross-sections. Cross-sections follow Alkauskas, Yan and Van de Walle (Phys. Rev. B 90, 075202), on each method's anharmonic curves. All take HSE06's electron–phonon coupling with the bands within 26 meV of the edge, uncorrected for the cell's charge, and a point charge's Sommerfeld factor at HSE06's harmonic mean mass. That analysis is by our own code. There is no spin–orbit coupling, dispersion term, vibrational entropy or narrowing of the gap by vibrations.", "lab_check": {"result": "This kind missed most of the marks that were set before it was compared with measurements. Only its levels passed. The figures are HSE06's, mostly for Si, Ge and GaN, and no gate oxide or silicon nitride was checked.", "levels": "Passed in HSE06 and DD-r²SCAN, and missed in the other two. 55 of 57 were found, and missed by 0.13 eV on average (10% of the gap), and by up to 0.67. DD-r²SCAN's missed by 0.13, HISS's by 0.18 and r²SCAN's by 0.28. Differences within a host missed by 0.14 eV, which is 90% of their mean size, though those over 0.2 eV had the right sign in 93% of pairs. The only three in oxides (Ga₂O₃ and ZnO) were all about 0.4 eV too shallow (34 to 71% of their depth). HSE06's gaps of GaN and AlN are 8% too narrow, and the other hybrids' 5 to 16% too wide. Oxides' gaps may be further off.", "relaxation_energies": "Missed. 20 were too large by 0.17 eV on average (53% of the measured mean), as an offset and not a factor, and the other hybrids' were larger still. In GaN about 0.07 eV of that comes from how the measured ones are defined. Changes within a host were good to 28%, and those over 0.1 eV had the right sign in 96% of pairs. Ten phonon energies were 37% too low, largely as they leave out the ions beyond the cell.", "light": "Missed. All 16 energies were too low, by 0.45 eV on average (17%; DD-r²SCAN's missed by 12% and HISS's by 11%) and by up to 1.3 in ZnO, though changes over 0.2 eV within a host all had the right sign. Ten widths in GaN were within 11% on average, but their order was unreliable.", "cross_sections": "Missed badly. 30 of 44 got a value. The 16 that release under three times their relaxation energy were off by a median factor of 10, and by up to 10⁵. The other 14 were off by a median factor of about 6,000, and by up to 10¹⁰ or more, nearly all too low, as were all 7 at attractive centres.", "barriers": "Missed. The cross-sections' own had a value for only 11, which missed by 0.02 eV on average, or as much as their size. Of the 16 classical barriers on the curves, 8 were under 0.1 eV, and the rest were 0.12 to 2.3 eV. So a high barrier or a small cross-section here doesn't show that the real capture is slow."}, "known_error": "A random sample, of 69 levels of 25 defects, was repeated in HSE06 in a cell about twice as large, at one k-point. In gaps over 2 eV the levels moved by 0.3% of the gap on average, the relaxation energies by 1.5% of their mean and the barriers by 5% of theirs. In narrower gaps those were 1.3%, 7% and 27%, the last mostly in a few cases. Cross-sections typically moved under twofold, but at worst by over 10⁵ (in Ge). By the later, fuller set of those repeats, about one in nine distances between the minima, and one in seven Huang–Rhys factors, moved by 10% or more. Searching 26 crossings in all coordinates changed their barriers by about 20% of their mean, and lowered 5 by over 0.1 eV. In a small cell, VASP's HSE06 repeated 172 sums of the two relaxation energies to 0.3% of their mean in the wider gaps, and to 0.5% in the narrower. In one more it ended in another electronic state, and was 55% higher. A barrier that rests on an extended curve is rough. Searching 47 defects again, with three times the random moves, found a state that was over 0.1 eV lower at 5 of their 154 stable charges (3%), all in oxides.", "definitions": "Q is the mass-weighted distance along the straight line from the higher charge's minimum (x = 0) to the lower's (x = 1). A charge's relaxation energy is its energy at the other's structure above its own minimum. Its phonon energy is from the cell's curvature along Q about that minimum, and its Huang–Rhys factor counts the phonons in its relaxation. A barrier on the curves is the least classical energy at which the two states meet, with the carrier at its band's edge. Tunnelling or a crossing off the line can make a real activation energy far lower, and a repulsive centre's field adds to it. Marcus's is (released − λ)²/4λ, for the mean relaxation energy λ, where the two are within twofold. A capture is inverted if it releases more than the final charge's relaxation energy. Light's energies are vertical ones, between the level and that band's edge. They're given where they lie in the gap and both charges keep the carrier on the defect, and don't show that it glows. A width is at half height, for a Gaussian. It takes one vibration along the line for all those in the cell, and so is narrower than they would give wherever soft and stiff ones both take part. A cross-section is for direct capture by many phonons alone, into one final structure, and is the coefficient over √(3kT/m), with the density-of-states mass. It leaves out capture through excited or hydrogen-like states, other vibrations, Auger capture and light, so a real one can be far larger. The carrier is taken to be in its band, though many oxides trap holes by themselves. A host's atom between the sites, with an empty site beside it, has sometimes just swung aside by about 1 Å, with its bonds whole. A small v is a vacancy.", "band_gap_eV": {"HSE06": 3.21, "DD-r²SCAN": 3.69, "HISS": 4.06, "r²SCAN": 2.36}, "level_above_valence_band_eV": {"HSE06": 0.83, "DD-r²SCAN": 1.08, "HISS": 1.11, "r²SCAN": 0.46}, "distance_between_the_minima_u½Å": {"HSE06": 2.65, "DD-r²SCAN": 2.79, "HISS": 2.73, "r²SCAN": 2.67}, "longest_move_of_an_atom_Å": {"HSE06": 0.16, "DD-r²SCAN": 0.17, "HISS": 0.16, "r²SCAN": 0.16}, "part_of_each_relaxation_energy_from_ions_beyond_the_cell_eV": 0.14, "states": [{"charge": 1, "net_spin_μB": 3, "structure_in_HSE06": "One Au lies on a 4-fold site of Ga, with 4 N at 2.12 Å.", "relaxation_energy_eV": {"HSE06": 0.45, "DD-r²SCAN": 0.47, "HISS": 0.49, "r²SCAN": 0.4}, "phonon_energy_meV": {"HSE06": 19, "DD-r²SCAN": 18, "HISS": 20, "r²SCAN": 17}, "Huang_Rhys_factor": {"HSE06": 18.0, "DD-r²SCAN": 19.0, "HISS": 19.0, "r²SCAN": 16.0}}, {"charge": 0, "net_spin_μB": 2, "structure_in_HSE06": "One Au lies on a 4-fold site of Ga, with 4 N at 2.12 to 2.20 Å.", "relaxation_energy_eV": {"HSE06": 0.43, "DD-r²SCAN": 0.43, "HISS": 0.45, "r²SCAN": 0.39}, "phonon_energy_meV": {"HSE06": 19, "DD-r²SCAN": 18, "HISS": 19, "r²SCAN": 18}, "Huang_Rhys_factor": {"HSE06": 16.0, "DD-r²SCAN": 17.0, "HISS": 17.0, "r²SCAN": 16.0}}], "electron_capture": {"reaction": "Au_Ga(+1) + e⁻ → Au_Ga(0)", "centre": "attractive", "energy_released_eV": {"HSE06": 2.38, "DD-r²SCAN": 2.61, "HISS": 2.95, "r²SCAN": 1.91}, "barrier_rests_on_an_extended_curve_in": "HSE06, DD-r²SCAN, HISS and r²SCAN", "barrier_on_the_curves_eV": {"HSE06": "over 2.5", "DD-r²SCAN": "over 2.5", "HISS": "over 2.5"}, "Marcus's_barrier_eV": {"HSE06": 2.17, "DD-r²SCAN": "over 2.5", "HISS": "over 2.5", "r²SCAN": 1.44}, "emitted_light_eV": {"HSE06": 1.96, "DD-r²SCAN": 2.18, "HISS": 2.5, "r²SCAN": 1.52}, "its_width_at_0_K_eV": {"HSE06": 0.31, "DD-r²SCAN": 0.3, "HISS": 0.31, "r²SCAN": 0.3}, "absorbed_light_that_frees_the_carrier_eV": {"HSE06": 2.83, "DD-r²SCAN": 3.07, "HISS": 3.44, "r²SCAN": 2.31}, "doubts_on_the_cross_section": "In HSE06 the capture releases over three times its relaxation energy, where one vibration gives far too little, and other routes usually take over. An attractive centre often captures much faster through its hydrogen-like states.", "direct_multiphonon_cross_section_at_300_K_cm²": {"HSE06": "under 1e-24", "DD-r²SCAN": "under 1e-24", "HISS": "under 1e-24", "r²SCAN": "under 1e-24"}, "in_HSE06": {"coupling_eV_per_u½Å": 0.0011, "coupling_taken_at": "Au_Ga(0)", "Sommerfeld_factor_at_300_K": 7.4}}, "hole_capture": {"reaction": "Au_Ga(0) + h⁺ → Au_Ga(+1)", "centre": "neutral", "energy_released_eV": {"HSE06": 0.83, "DD-r²SCAN": 1.08, "HISS": 1.11, "r²SCAN": 0.46}, "barrier_rests_on_an_extended_curve_in": "r²SCAN", "barrier_on_the_curves_eV": {"HSE06": 0.08, "r²SCAN": 0.0}, "Marcus's_barrier_eV": {"HSE06": 0.09, "DD-r²SCAN": 0.22, "HISS": 0.22, "r²SCAN": 0.0}, "emitted_light_eV": {"HSE06": 0.38, "DD-r²SCAN": 0.62, "HISS": 0.62, "r²SCAN": 0.06}, "its_width_at_0_K_eV": {"DD-r²SCAN": 0.33, "HISS": 0.33}, "absorbed_light_that_frees_the_carrier_eV": {"HSE06": 1.25, "DD-r²SCAN": 1.51, "HISS": 1.56, "r²SCAN": 0.85}, "direct_multiphonon_cross_section_at_300_K_cm²": {"HSE06": 1.9e-15, "DD-r²SCAN": 1.5e-16, "HISS": 1.8e-16, "r²SCAN": 1.3e-14}, "its_range_among_the_hybrids_in_decades": 1.1, "in_HSE06": {"coupling_eV_per_u½Å": 0.02, "coupling_taken_at": "Au_Ga(+1)", "Sommerfeld_factor_at_300_K": 1.0, "coefficient_at_300_K_cm³_per_s": 1.9e-08, "cross_section_cm²": {"150 K": 1.5e-15, "450 K": 2.4e-15}, "its_activation_energy_near_300_K_eV": 0.01}}, "agreement_between_methods": {"the_level_lies": {"in the gap's lower half": "HSE06, DD-r²SCAN, HISS and r²SCAN"}, "the_lower_barrier_on_the_curves_is": {"the hole's": "HSE06, DD-r²SCAN, HISS and r²SCAN"}, "the_electron's_capture_is": {"inverted": "HSE06, DD-r²SCAN, HISS and r²SCAN"}, "the_hole's_capture_is": {"inverted": "HSE06, DD-r²SCAN, HISS and r²SCAN"}, "range_of_λ_among_the_hybrids_as_percent_of_its_mean": 7}, "atoms_in_HSE06": {"orbital_that_takes_the_carrier": "By Löwdin's projections at x = 0.5 and one k-point, which can make like atoms differ, it has 26% on N4 (mostly p), 25% on Au1 (mostly d) and 25% on N3 (mostly p), and 3% on the half of the atoms that is furthest from the defect.", "bonds_and_near_distances_that_change_most_Å_from_+1_to_0": ["N3–N4 3.46 → 3.67", "N2–Au1 2.121 → 2.202", "N1–Au1 2.115 → 2.184", "N4–Ga2 1.953 → 1.886", "N3–Ga1 1.953 → 1.886", "Ga4–N4 1.963 → 1.933", "N4–Ga3 1.953 → 1.925"], "columns": "atom | place at x = 0, in Å from the defect's middle | move to x = 1, in Å | moments at x = 0 and 1, in μB | Bader charges likewise", "nearest_atoms": ["Au1 | 0.00 0.00 0.00 | 0.12 0.07 -0.08 | 0.85 0.65 | 0.71 0.60", "N1 | 0.00 0.00 2.12 | 0.00 0.00 -0.01 | 0.38 0.34 | -1.37 -1.41", "N2 | -1.74 -0.99 -0.71 | 0.02 0.01 0.01 | 0.40 0.37 | -1.37 -1.40", "N3 | 1.74 -0.99 -0.70 | 0.04 -0.10 0.01 | 0.40 0.15 | -1.37 -1.51", "N4 | 0.00 2.00 -0.70 | -0.06 0.09 0.01 | 0.40 0.14 | -1.36 -1.52", "Ga1 | 1.60 -2.81 0.01 | 0.02 -0.03 0.00 | 0.02 0.00 | 1.69 1.70", "Ga2 | -1.63 2.80 0.01 | -0.01 0.03 0.00 | 0.02 0.00 | 1.69 1.70", "Ga3 | 1.64 2.80 0.01 | -0.04 0.00 -0.01 | 0.02 0.02 | 1.69 1.69", "Ga4 | 0.00 1.86 -2.66 | -0.02 0.02 0.04 | 0.02 0.01 | 1.70 1.69"]}, "curves_in_HSE06": {"columns": "x | Q in u½Å | the cell's energy in eV above its own minimum, of Au_Ga(+1) | of Au_Ga(0). Brackets mark a point that the curve leaves out, as one charge's electrons are changing their state there or before it, and a dash one that wasn't obtained.", "points": ["-2.97 | -7.87 | 2.595 | –", "-2.18 | -5.77 | 1.399 | –", "-1.42 | -3.76 | 0.598 | –", "-0.68 | -1.80 | 0.138 | (0.596)", "0.00 | 0.00 | 0.000 | 0.282", "0.25 | 0.66 | 0.019 | 0.164", "0.50 | 1.33 | 0.076 | 0.074", "0.75 | 1.99 | 0.171 | 0.019", "1.00 | 2.65 | 0.305 | 0.000", "1.69 | 4.47 | 0.872 | 0.149", "2.36 | 6.27 | (1.644) | 0.615", "3.03 | 8.03 | – | 1.413", "3.71 | 9.84 | – | 2.611"]}, "host_crystal": {"primitive_cell_Å": ["3.1839 0.0000 0.0000", "-1.5920 2.7574 0.0000", "0.0000 0.0000 5.1846"], "supercell_matrix": [[3, -1, 1], [-2, -3, 2], [1, -2, -2]], "nearest_image_Å": 12.6, "means_over_directions_in_r²SCAN": {"optical_permittivity": 5.43, "static_permittivity": 9.95, "mean_longitudinal_optical_phonon_meV": 91}, "masses_of_one_band_and_valley_in_HSE06": {"electron": {"density_of_states": 0.2, "harmonic_mean": 0.2}, "hole": {"density_of_states": 1.4, "harmonic_mean": 0.51}}}, "run_times": ["HSE06 relaxation and search for lower electronic states in our DFT code, 3 runs (156 atoms): 32 to 65 s each on one H200.", "HSE06 in our DFT code: both charges' relaxations, the points of both curves, and the searches for lower electronic states (156 atoms): 212 s on one H200.", "HSE06 relaxation of the perfect supercell, and band edges in the primitive cell, in our DFT code (156 atoms): 19 s on one H200.", "HSE06 electron–phonon couplings with the band edges in our DFT code (156 atoms): 162 s on one H200.", "DD-r²SCAN in our DFT code: both charges' relaxations, the points of both curves, and the searches for lower electronic states (156 atoms): 273 s on one H200.", "DD-r²SCAN relaxation of the perfect supercell, and band edges in the primitive cell, in our DFT code (156 atoms): 17 s on one H200.", "HISS in our DFT code: both charges' relaxations, the points of both curves, and the searches for lower electronic states (156 atoms): 303 s on one H200.", "HISS relaxation of the perfect supercell, and band edges in the primitive cell, in our DFT code (156 atoms): 28 s on one H200.", "r²SCAN in our DFT code: both charges' relaxations, the points of both curves, and the searches for lower electronic states (156 atoms): 805 s on 32 vCPUs (AMD EPYC).", "r²SCAN relaxation of the perfect supercell, and band edges in the primitive cell, in our DFT code (156 atoms): 12 s on one H200."]}